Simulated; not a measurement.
{"formula": "Na2Np2HfS6", "space_group": "C2/m", "property": "refractive index and optical absorption", "method": {"name": "r²SCAN by independent particles, moved to HSE06's gap, without excitons, local fields, phonons or spin–orbit coupling", "program": "dft", "known_error": "In our test on PbTe, whose gap spin–orbit coupling nearly closes, this method falsely made it a solar cell of 28% efficiency."}, "notes": ["Spin–orbit coupling, which is left out, splits a partly filled f shell, and may change the gap and this spectrum markedly.", "The onsets share the error of HSE06's gap. We have no test on such magnets, and in our tests on four magnetic dioxides of actinides HSE06 missed the measured gap by 0.3 eV on average.", "Coordinates of k are in the reciprocal axes of the conventional cell.", "The remaining notes are on the crystal's structure and ground state.", "A partly filled 5f shell has several states in r²SCAN, and a calculation can end in one that is up to 0.1 eV per atom above the lowest, with another gap and another ranking of the magnetic orders.", "The ground state's moments on neptunium are the spins alone, without the orbital moments that spin–orbit coupling brings. The real moments on neptunium, and their order, may be quite different, or they may vanish.", "r²SCAN puts the filled 5f levels of neptunium too high and the empty ones too low, so the real gap may be much wider than r²SCAN's.", "The ground state's two gaps alone don't show whether spin–orbit coupling has inverted the bands.", "With spin–orbit coupling a gap in r²SCAN is usually too narrow, unless the bands are inverted, so it needn't be nearer the real one than the gap without.", "r²SCAN can choose the wrong magnetic order, or give one to a crystal that really has none."], "caution": "Some of these results are doubtful; see the notes after them.", "values": {"refractive_index_at_long_wavelengths": 2.61, "electronic_permittivity": 6.83, "refractive_index_at_589_nm": 2.69, "refractive_index_at_589_nm_by_polarisation": {"perpendicular to the ab plane": 2.33, "along a": 2.84, "along b": 2.98}, "birefringence_at_long_wavelengths": 0.642, "birefringence_at_589_nm": 0.651, "abbe_number": null, "onset_of_direct_absorption_at_1_per_μm_eV": 1.62, "onset_above_band_gap_eV": 0.32, "onset_of_direct_absorption_at_10_per_μm_eV": 1.69, "direct_absorption_at_589_nm_per_μm": 20, "efficiency_of_an_ideal_solar_cell_0.5_μm_thick_by_direct_absorption_percent": 22.7}, "structure": {"cell": {"a": 6.944, "b": 11.815, "c": 7.015, "beta": 108.91}, "sites": [["Na", "4g", 0, 0.1685, 0], ["Np", "4h", 0, 0.3351, 0.5], ["Hf", "2c", 0, 0, 0.5], ["S", "4i", 0.2294, 0, 0.2791], ["S", "8j", 0.2267, 0.1563, 0.7204]], "relaxed_in": "r²SCAN", "starting_structure": "a calculated one from the Alexandria database"}, "ground_state": {"method": "r²SCAN", "program": "dft", "energy_above_hull_meV_per_atom": 43, "magnetic_order": "ferromagnetic"}, "notes_on_the_results": {"notes": ["Spin–orbit coupling takes much of r²SCAN's gap, so this spectrum, which lacks it, may be far from the real one.", "Every transition is moved up by 0.82 eV, which makes the least direct gap 1.62 eV, as in HSE06. The band gap in HSE06 is 1.30 eV, and without phonons nothing is absorbed between the two.", "The transition across r²SCAN's least direct gap, at the zone-boundary point k = (0, 1, 0), is weak: its Kane energy 2|p|²/m is 0.90 eV, as a mean over polarisations. The first transition at that point whose mean Kane energy is 1 eV or more lies 2.44 eV higher. But absorption is strong just above that gap, so the transition across the least direct gap doesn't describe the edge.", "Some polarisation reaches 1 per μm at 1.62 eV, and at 2.13 eV all of them do, a spread of 0.51 eV. The first polarisation lies along b and the last perpendicular to the ab plane, 90° apart.", "Up to 9 eV, the mean ε₂, smoothed by 0.1 eV, has peaks of 5.9 at 1.9 eV, 7.2 at 4.6 eV, 5.3 at 5.5 eV and 6.6 at 8.3 eV.", "Light of 589 nm lies above the direct gap, so the index there is the real part of a complex one, which we haven't tested and which can change fast with the wavelength. The mean index doesn't rise from 656 nm to 486, where it is 2.90 and 2.16, so it has no Abbe number.", "Sunlight (AM1.5G) offers 35.8 mA/cm² above the band gap of 1.30 eV, of which a film 500 nm thick on a mirror, with no reflection at its front, absorbs 24.8 by direct transitions. With only the radiative loss of a perfect absorber with that gap, a film's efficiency would be 22.7%. With so indirect a gap a real film also absorbs with a phonon's help, as silicon does, and could be far more efficient. That is as uncertain as the absorption near the edge.", "The shift exceeds the gap that it corrects, so the strength of the absorption near the edge is uncertain. Where that absorption is strong, the index is uncertain too, even at long wavelengths. In a magnet one shift for all transitions is crude, and those within an ion's own shell, which colour many such crystals, are missing. With Np, spin–orbit coupling could lower the edge by anything from almost nothing to about 1.2 eV, and no value from this spectrum is corrected for that. If p, d or f levels of Np form a band edge, spin–orbit coupling mixes them, which can brighten a weak or forbidden transition, though not one that parity forbids, and can shrink the spread between polarisations. r²SCAN misplaces the f levels of Np, so the transitions from or to them are unreliable."]}, "run_times": {"this_property": ["HSE06 single point with band energies, 2 runs (11 atoms, 3×3×3 k-mesh, bands at 9 k-points, spin-polarised): 2.7 to 21 min each on 16 vCPUs.", "PBEsol+U single point, 2 runs (11 atoms, 12 k-points, spin-polarised): 14 s to 1.8 min each on 4 vCPUs (Intel Xeon).", "PBEsol+U search for the lowest filling of the orbitals (11 atoms, 12 k-points, spin-polarised, light settings): 1.7 min on 4 vCPUs (Intel Xeon).", "r²SCAN single point with independent-particle optics, 2 runs (11 atoms, 180 k-points, spin-polarised): 73 s (1 k-point for the optics, 46 empty bands) and 9.0 min (80 empty bands, k·p interpolation between the k-points) on 16 vCPUs (Intel Xeon).", "Together these used 9.3 vCPU-hours."]}}